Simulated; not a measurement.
{"formula": "NiTi3S6", "space_group": "P-31c", "property": "shifts of the vibrations at Γ with pressure", "method": {"name": "harmonic modes at Γ, from force constants by displacements in r²SCAN, in cells with 2% less and more volume, with the shape and atoms relaxed, in the same magnetic order", "program": "The DFT code, with our own scripts for the modes and their slopes", "known_error": "In our only test on a metal, Sb, the slope was nearly twice the measured one, while in 14 insulators without moments, half of 62 measured slopes, all under 10 cm⁻¹ per GPa, were met within 0.4."}, "notes": ["A Grüneisen parameter is −d ln ν/d ln V, and a slope is that times the frequency over the bulk modulus, both at zero pressure and 0 K.", "In our tests, two codes' Grüneisen parameters differed by up to 0.15 for lines above 170 cm⁻¹, and mostly by up to 0.4 for those from 90 to 150, and none under 90 was compared. For a line near 90 cm⁻¹ that pressure softens fast, they were −5.9 and −4.4.", "In our tests on 20 non-magnetic metals in r²SCAN, 1.5 times the k-points along each axis changed the highest line's Grüneisen parameter by 3% or less in 18, and by 10 and 14% in the other two.", "The k-points can move a metal's low modes far: in our tests a denser mesh raised one by half in one metal, and made a large imaginary one real in another.", "The remaining notes are on the crystal's structure and ground state.", "Without a U, r²SCAN can turn an insulating sulfide or selenide with moments into a metal, as r²SCAN did GaV₄S₈ in our tests, though most such metals had no gap in HSE06 either.", "r²SCAN can give a metal moments that are too large, or that the real one lacks, and can choose the wrong order."], "caution": "Some of these results are doubtful; see the notes after them.", "structure": {"cell": {"a": 5.899, "c": 11.382}, "sites": [["Ni", "2c", "1/3", "2/3", 0.25], ["Ti", "2b", 0, 0, 0], ["Ti", "4f", "1/3", "2/3", 0.5069], ["S", "12i", 0.0063, 0.337, 0.1262]], "relaxed_in": "r²SCAN", "starting_structure": "a calculated one from the Materials Project"}, "values": {"highest_mode_slope_cm-1_per_GPa": 5.0, "highest_mode_gruneisen_parameter": 0.84, "least_gruneisen_parameter_of_modes_from_50_cm-1": 0.75, "modes": [{"frequency_cm-1": 71, "symmetry": "Eu", "allowed_in": "infrared", "gruneisen_parameter": 2.8, "slope_cm-1_per_GPa": 2.9, "kinetic_energy_and_motion": "S 51%, Ti 49%"}, {"frequency_cm-1": 114, "symmetry": "Eg", "allowed_in": "Raman", "gruneisen_parameter": 2.3, "slope_cm-1_per_GPa": 3.9, "kinetic_energy_and_motion": "Ni 89%"}, {"frequency_cm-1": 117, "symmetry": "A1u", "allowed_in": "neither Raman nor infrared", "gruneisen_parameter": 2.8, "slope_cm-1_per_GPa": 4.7, "kinetic_energy_and_motion": "Ti 50%, S 50%"}, {"frequency_cm-1": 133, "symmetry": "Eu", "allowed_in": "infrared", "gruneisen_parameter": 2.4, "slope_cm-1_per_GPa": 4.6, "kinetic_energy_and_motion": "Ni 77%, Ti 19%; stretches Ni–S"}, {"frequency_cm-1": 141, "symmetry": "A2g", "allowed_in": "neither Raman nor infrared", "gruneisen_parameter": 2.3, "slope_cm-1_per_GPa": 4.8, "kinetic_energy_and_motion": "Ni 91%"}, {"frequency_cm-1": 152, "symmetry": "A2u", "allowed_in": "infrared", "gruneisen_parameter": 2.4, "slope_cm-1_per_GPa": 5.3, "kinetic_energy_and_motion": "Ni 73%, S 17%; stretches Ni–S"}, {"frequency_cm-1": 156, "symmetry": "A1g", "allowed_in": "Raman", "gruneisen_parameter": 2.0, "slope_cm-1_per_GPa": 4.6, "kinetic_energy_and_motion": "Ti 82%, S 18%"}, {"frequency_cm-1": 157, "symmetry": "A2g", "allowed_in": "neither Raman nor infrared", "gruneisen_parameter": 2.0, "slope_cm-1_per_GPa": 4.6, "kinetic_energy_and_motion": "Ti 78%, S 16%"}, {"frequency_cm-1": 163, "symmetry": "A2u", "allowed_in": "infrared", "gruneisen_parameter": 1.4, "slope_cm-1_per_GPa": 3.3, "kinetic_energy_and_motion": "Ti 72%, S 18%"}, {"frequency_cm-1": 165, "symmetry": "A1u", "allowed_in": "neither Raman nor infrared", "gruneisen_parameter": 1.2, "slope_cm-1_per_GPa": 2.8, "kinetic_energy_and_motion": "Ti 81%, S 19%"}, {"frequency_cm-1": 185, "symmetry": "Eu", "allowed_in": "infrared", "gruneisen_parameter": 2.06, "slope_cm-1_per_GPa": 5.6, "kinetic_energy_and_motion": "Ti 78%, S 20%"}, {"frequency_cm-1": 185, "symmetry": "Eg", "allowed_in": "Raman", "gruneisen_parameter": 1.52, "slope_cm-1_per_GPa": 4.1, "kinetic_energy_and_motion": "Ti 68%, S 30%"}, {"frequency_cm-1": 190, "symmetry": "Eg", "allowed_in": "Raman", "gruneisen_parameter": 1.39, "slope_cm-1_per_GPa": 3.9, "kinetic_energy_and_motion": "Ti 67%, S 30%"}, {"frequency_cm-1": 195, "symmetry": "Eu", "allowed_in": "infrared", "gruneisen_parameter": 1.82, "slope_cm-1_per_GPa": 5.2, "kinetic_energy_and_motion": "Ti 74%, S 24%"}, {"frequency_cm-1": 237, "symmetry": "Eu", "allowed_in": "infrared", "gruneisen_parameter": 1.24, "slope_cm-1_per_GPa": 4.3, "kinetic_energy_and_motion": "S 56%, Ti 44%; stretches Ti–S"}, {"frequency_cm-1": 240, "symmetry": "Eu", "allowed_in": "infrared", "gruneisen_parameter": 1.34, "slope_cm-1_per_GPa": 4.8, "kinetic_energy_and_motion": "S 60%, Ti 38%; stretches Ti–S"}, {"frequency_cm-1": 248, "symmetry": "Eg", "allowed_in": "Raman", "gruneisen_parameter": 0.76, "slope_cm-1_per_GPa": 2.8, "kinetic_energy_and_motion": "S 97%"}, {"frequency_cm-1": 248, "symmetry": "Eg", "allowed_in": "Raman", "gruneisen_parameter": 0.9, "slope_cm-1_per_GPa": 3.3, "kinetic_energy_and_motion": "S 92%"}, {"frequency_cm-1": 271, "symmetry": "Eg", "allowed_in": "Raman", "gruneisen_parameter": 1.2, "slope_cm-1_per_GPa": 4.8, "kinetic_energy_and_motion": "S 97%"}, {"frequency_cm-1": 280, "symmetry": "Eu", "allowed_in": "infrared", "gruneisen_parameter": 1.1, "slope_cm-1_per_GPa": 4.5, "kinetic_energy_and_motion": "S 83%, Ti 16%; stretches Ti–S"}, {"frequency_cm-1": 281, "symmetry": "A2g", "allowed_in": "neither Raman nor infrared", "gruneisen_parameter": 1.07, "slope_cm-1_per_GPa": 4.4, "kinetic_energy_and_motion": "S 82%, Ti 17%; stretches Ti–S"}, {"frequency_cm-1": 284, "symmetry": "A2u", "allowed_in": "infrared", "gruneisen_parameter": 1.57, "slope_cm-1_per_GPa": 6.6, "kinetic_energy_and_motion": "S 77%, Ti 22%; stretches Ti–S"}, {"frequency_cm-1": 285, "symmetry": "A1g", "allowed_in": "Raman", "gruneisen_parameter": 1.07, "slope_cm-1_per_GPa": 4.5, "kinetic_energy_and_motion": "S 84%, Ti 16%; stretches Ti–S"}, {"frequency_cm-1": 289, "symmetry": "Eu", "allowed_in": "infrared", "gruneisen_parameter": 1.09, "slope_cm-1_per_GPa": 4.6, "kinetic_energy_and_motion": "S 88%; stretches Ti–S"}, {"frequency_cm-1": 291, "symmetry": "A1u", "allowed_in": "neither Raman nor infrared", "gruneisen_parameter": 1.51, "slope_cm-1_per_GPa": 6.5, "kinetic_energy_and_motion": "S 81%, Ti 19%; stretches Ti–S"}, {"frequency_cm-1": 292, "symmetry": "Eg", "allowed_in": "Raman", "gruneisen_parameter": 1.25, "slope_cm-1_per_GPa": 5.4, "kinetic_energy_and_motion": "S 94%"}, {"frequency_cm-1": 304, "symmetry": "Eu", "allowed_in": "infrared", "gruneisen_parameter": 1.24, "slope_cm-1_per_GPa": 5.5, "kinetic_energy_and_motion": "S 83%, Ti 17%; stretches Ti–S"}, {"frequency_cm-1": 311, "symmetry": "A2g", "allowed_in": "neither Raman nor infrared", "gruneisen_parameter": 1.13, "slope_cm-1_per_GPa": 5.2, "kinetic_energy_and_motion": "S 100%"}, {"frequency_cm-1": 317, "symmetry": "Eg", "allowed_in": "Raman", "gruneisen_parameter": 1.03, "slope_cm-1_per_GPa": 4.8, "kinetic_energy_and_motion": "S 74%, Ti 26%; stretches Ti–S"}, {"frequency_cm-1": 318, "symmetry": "A1g", "allowed_in": "Raman", "gruneisen_parameter": 1.21, "slope_cm-1_per_GPa": 5.7, "kinetic_energy_and_motion": "S 100%"}, {"frequency_cm-1": 326, "symmetry": "A2u", "allowed_in": "infrared", "gruneisen_parameter": 0.93, "slope_cm-1_per_GPa": 4.5, "kinetic_energy_and_motion": "S 94%"}, {"frequency_cm-1": 328, "symmetry": "A1u", "allowed_in": "neither Raman nor infrared", "gruneisen_parameter": 0.75, "slope_cm-1_per_GPa": 3.6, "kinetic_energy_and_motion": "S 92%"}, {"frequency_cm-1": 334, "symmetry": "Eg", "allowed_in": "Raman", "gruneisen_parameter": 1.15, "slope_cm-1_per_GPa": 5.7, "kinetic_energy_and_motion": "S 81%, Ti 19%; stretches Ti–S"}, {"frequency_cm-1": 334, "symmetry": "A2g", "allowed_in": "neither Raman nor infrared", "gruneisen_parameter": 1.14, "slope_cm-1_per_GPa": 5.6, "kinetic_energy_and_motion": "S 96%"}, {"frequency_cm-1": 335, "symmetry": "Eu", "allowed_in": "infrared", "gruneisen_parameter": 1.36, "slope_cm-1_per_GPa": 6.7, "kinetic_energy_and_motion": "S 84%, Ti 16%; stretches Ti–S"}, {"frequency_cm-1": 364, "symmetry": "A1g", "allowed_in": "Raman", "gruneisen_parameter": 1.16, "slope_cm-1_per_GPa": 6.2, "kinetic_energy_and_motion": "S 99%"}, {"frequency_cm-1": 387, "symmetry": "A2u", "allowed_in": "infrared", "gruneisen_parameter": 0.89, "slope_cm-1_per_GPa": 5.1, "kinetic_energy_and_motion": "Ti 54%, S 46%; stretches Ti–S"}, {"frequency_cm-1": 402, "symmetry": "A1u", "allowed_in": "neither Raman nor infrared", "gruneisen_parameter": 0.84, "slope_cm-1_per_GPa": 5.0, "kinetic_energy_and_motion": "S 59%, Ti 41%; stretches Ti–S"}], "bulk_modulus_GPa": 68, "percent_change_of_axes_for_1_percent_of_volume": {"a": 0.29, "c": 0.42}}, "ground_state": {"method": "r²SCAN", "program": "dft", "energy_above_hull_meV_per_atom": 0, "magnetic_order": "ferrimagnetic"}, "notes_on_the_results": {"notes": ["If it's really a metal, free electrons largely hide the infrared lines.", "A separate calculation of its harmonic spectrum, by frozen waves, found no imaginary mode at its own wavevectors."]}, "run_times": {"this_property": ["r²SCAN relaxation in a fixed cell, 5 runs (20 atoms, 324 k-points, spin-polarised): from 27 s (1 step) to 61 s (4 steps) on 16 vCPUs (AMD EPYC), summing to 3.6 min.", "r²SCAN finite-difference Γ-point phonons with their ground state, 3 runs (20 atoms, 324 k-points, spin-polarised): 19 to 40 min each on 16 vCPUs, summing to 91 min.", "Together these used 25 vCPU-hours."]}}